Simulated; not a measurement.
{"formula": "B", "space_group": "R-3m", "property": "point defect", "of": {"defect": "interstitial Li"}, "method": {"name": "HSE06 supercell at one k-point, with the atoms held where r²SCAN left them after a search in PBEsol, and corrected for its size", "program": "VASP 6.6.1, with our DFT code for the band gap and the permittivities, and pydefect 0.10.1 for the correction", "known_error": "This sort of defect wasn't checked systematically, but donors' levels deeper than 0.1 eV were 0.3 eV from measured ones on average, and anion vacancies' 0.5 eV."}, "notes": ["Charges from +1 to −1 were calculated, in a supercell of 96 atoms whose images lie 9.8 Å apart. There, at one mean-value k-point, away from Γ, VASP relaxed seven defect structures with PBEsol, and then, with r²SCAN, the best at each charge that the defect held. A relaxation stops, often at its first step in the second functional, once it is predicted to gain under 4 meV more in the first or 8 meV in the second, and that gain is counted. One that runs out of steps may have up to 50 meV left. The size correction (after Kumagai and Oba) uses a static permittivity of 7.4 to 10.1 by axis.", "Only the nearest neighbours are listed, so longer bonds may be left out.", "The remaining notes are on the crystal's structure and ground state.", "The gap in r²SCAN is typically 20 to 30% too narrow, by our tests."], "caution": "Some of these results are doubtful; see the notes after them.", "structure": {"cell": {"a": 4.899, "c": 12.514}, "sites": [["B", "18h", 0.1185, 0.8815, 0.3914], ["B", "18h", 0.1371, 0.8629, 0.1424]], "relaxed_in": "r²SCAN", "starting_structure": "a measured one from the Crystallography Open Database"}, "values": {"host_band_gap_eV": 2.1, "stable_charges": [1, 0], "further_charges_may_be_stable": true, "transition_levels": [{"charges": "+1/0", "above_valence_band_eV": null, "below_conduction_band_eV": null}]}, "ground_state": {"method": "r²SCAN", "program": "our DFT code", "energy_above_hull_meV_per_atom": 0, "magnetic_order": "none"}, "notes_on_the_results": {"notes": ["VASP then ran HSE06 on two of the defect's structures and on the perfect cell, with the atoms held. Those are the states that were stable in r²SCAN or might become so, and the hybrid hasn't tested any other charge. The valence-band top is the perfect cell's highest level, moved by r²SCAN's step from its k-point to the true top, and the gap of 2.1 eV is HSE06's by our DFT code.", "As the Fermi level rises through the gap, the defect's charge goes from +1 to 0. (+1/0) isn't settled: at a charge of 0, no state was found that holds its electron, but with a calculated band mass of 1.6 free-electron masses that would be bound too tightly for a hydrogen-like model. It isn't known whether the defect can turn negative.", "Counting from the valence-band top, the study from r²SCAN's energies, in the same gap, has (+1/0) not settled.", "At a charge of +1, it has 18 B at 2.18 to 2.59 Å.", "In HSE06 some of the charge is in a band at a charge of 0, so that state is left out.", "These further numbers aren't settled. A state at a charge of 0 isn't counted, since some of the charge is in a band. If it is counted, then by HSE06's own states, at +1 and 0, (+1/0) lies 0.27 eV below the conduction-band bottom. The energy of so spread an electron depends on the cell. At its one k-point, the perfect crystal's lowest empty level lies 0.26 eV above the conduction-band bottom, and the electron gains up to 0.19 eV by exchange with itself.", "The remaining notes are on the crystal's structure and ground state.", "Learned potentials relaxed some other structures of this formula and put them higher, and DFT didn't calculate them, so one may still be lower."]}, "run_times": {"this_property": ["Our DFT code, r²SCAN single point (12 atoms, 5×5×5 k-mesh): 3 s on 4 vCPUs (AMD EPYC).", "Our DFT code, HSE06 single point with band energies (12 atoms, 5×5×5 k-mesh, bands at 5 k-points): 15 s on 16 vCPUs (AMD EPYC).", "Our DFT code, r²SCAN single point with band energies (12 atoms, 6×6×6 k-mesh, bands at 4 k-points): 8 s on 4 vCPUs (Intel Xeon).", "Our DFT code, r²SCAN DFPT Γ-point phonons, permittivity and Born charges with their ground state (12 atoms, 6×6×6 k-mesh, 6×6×6 k-mesh for the density and further k-points of its own for the field's response): 7 s on 16 vCPUs (AMD EPYC).", "pydefect, finite-size charge corrections, 8 runs: 2 to 3 s each on 4 vCPUs, summing to 18 s.", "Its runs, timed or not, include those on the perfect crystal, and the semilocal search for the defect's structures."]}}